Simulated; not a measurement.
{"material": "amorphous SiO₂/largely crystalline HfO₂ with an oxide layer of 75% Lu and 25% Ho", "family": "dipole layers between amorphous silica and largely crystalline hafnia", "design": {"dopant": "Ho", "codopant": "Lu", "share": 75}, "added_cations_1e14_per_cm2": {"Ho": 1.81, "Lu": 5.44}, "method": "Learned potentials made this structure. NEP89 quenched the two films, and PET-MAD relaxed them, and then, with every mass set to 25 u, melted the middle of the stack at 5000 K, held it at 3200 K for 4.5 ps, cooled it to 1400 K in 9 ps and then to 100 K, and relaxed it. r²SCAN in our DFT code at 500 eV (PAW, Γ point, dipole correction) then relaxed it for up to 12 steps, towards 0.12 eV/Å. Atoms tagged 0 stayed where the potentials put them, and those tagged 2 moved as one body. The undoped stacks' and crystalline oxides' values were calculated beforehand in our DFT code, with the same PAW files. A threshold shift is the vacuum step of a blank, which is the same stack with a layer of HfO₂, less this stack's. The learned potential is poor for open 4f shells, so it melted Y in place of Ho, and only the DFT relaxation tells the two apart. There Ho is trivalent, with its 4f electrons held in the core, so their levels are left out of the gap.", "check_against_measurements": "This method missed its check: for six elements, differences between mean shifts were 0.32 V off, where 0.25 was allowed and predicting no change gives 0.44. That supports a large change's direction, and not its size. The other quantities are unchecked. No measured shift was compared for Ho. No measured shift was compared for Lu.", "limits": "There is no silicon channel, gate metal or fixed charge, and the layer was put at the interface by hand. The potentials have no explicit long-range electrostatics. PET-MAD's energies favour large dipoles more than r²SCAN's do, so it probably exaggerates differences between layers. The slab's free faces can set its gap. The melt's height is fixed by an assumed volume for each oxide, which the added thickness mostly repeats.", "note": "This is one small glass. Its step scatters from glass to glass by 0.6 to 1.2 V, depending on the layer, so only the mean of many is a prediction. A state's shares are as our DFT code divides it among the atoms, and another division would give other shares.", "caution": "Some of these results are doubtful; see the notes after them.", "zero_of_the_shifts": "The blank only adds HfO₂ to HfO₂, which should shift nothing, yet its vacuum step lies 0.26 ± 0.05 V from that of the stack with no layer, for an unknown cause. So the zero of these shifts is unsure by about that much, and those from the blank were mostly more negative than the measured ones. This layer's mean shift is negative from the blank and positive from the stack with no layer, so the calculation doesn't show which way it moves a threshold.", "threshold_shift_of_all_cells_V": {"mean": -0.136, "standard_error": 0.077, "cells": 128, "mean_from_the_stack_with_no_layer": 0.129}, "r2SCAN": {"vacuum_step_hafnia_less_silica_eV": -0.839, "slab_gap_eV": 4.571, "highest_filled_state_shares": {"O": 0.95, "Si": 0.0, "Hf": 0.04, "Lu": 0.0, "Ho": 0.0}, "lowest_empty_state_shares": {"O": 0.42, "Si": 0.0, "Hf": 0.57, "Lu": 0.01, "Ho": 0.0}, "threshold_shift_V": -0.589, "largest_force_left_eV_per_angstrom": 0.931, "dopants": {"Ho": {"effective_coordination_number": 5.25, "oxygen_bond_angstrom": 2.259, "share_of_its_oxygens_on_Si": 0.3, "share_of_its_oxygens_on_Hf": 0.7}, "Lu": {"effective_coordination_number": 5.87, "oxygen_bond_angstrom": 2.246, "share_of_its_oxygens_on_Si": 0.61, "share_of_its_oxygens_on_Hf": 0.46}}, "Si_O_Si_bridges": 39, "oxygens_on_one_Si": 18, "O_O_bonds": 0}, "structure_from_the_learned_potentials": {"cell_angstrom": [10.5, 10.5, 29.0], "elements": "O Si Si Si O O O Si O O O Si Si O Si O Si Si Si O Si O O Si O O O Si Si O O O O O Si O O Si O O Si O O O O Si O O Si O O O O Si O Si O O O Si Si O O Si O O O O O O O O O O O O O O O Hf O O O Hf O O O Hf O O Hf O Hf O O O O Hf O O O Hf O O Hf O O Hf Hf Hf O O O Hf O Hf O O O O O Hf Hf Hf Hf O O O Hf Hf O O Hf O O O Hf Hf Hf O Hf O O O O O O Lu Ho O O Lu O O O O Lu O O O Lu Lu Lu Ho", "tags": "00111100000110111001000110100110001110100111110011010100111110001101111012212111111212121221211121122221122121122121221212122111122212221121222111111111111111111111", "positions_angstrom": [[3.377, 3.662, 5.929], [4.443, 4.417, 6.913], [7.322, 6.76, 8.986], [3.862, 1.353, 16.251], [5.612, 4.173, 10.692], [1.324, 5.822, 11.636], [4.053, 10.207, 8.378], [3.452, 9.07, 7.375], [10.32, 10.194, 5.743], [0.429, 7.787, 7.026], [9.6, 4.135, 7.241], [4.593, 10.153, 12.669], [4.906, 0.222, 9.677], [0.727, 4.237, 5.286], [6.736, 6.915, 16.336], [1.062, 0.155, 13.29], [1.79, 9.169, 13.323], [1.226, 7.245, 8.375], [0.24, 4.218, 8.359], [2.779, 4.35, 13.437], [5.361, 7.169, 6.858], [0.87, 9.965, 8.198], [9.397, 2.346, 5.252], [0.433, 7.21, 11.39], [10.242, 3.739, 9.825], [4.699, 8.564, 6.471], [8.808, 9.156, 14.285], [9.644, 3.925, 5.654], [10.428, 0.563, 8.873], [3.429, 9.191, 13.407], [9.096, 0.026, 9.571], [4.219, 6.012, 6.79], [7.773, 5.666, 7.885], [6.551, 6.678, 5.866], [0.126, 2.604, 10.907], [4.642, 1.832, 9.86], [7.612, 3.834, 12.216], [0.819, 9.331, 6.698], [7.924, 9.355, 11.478], [2.749, 7.837, 8.213], [1.814, 3.294, 6.132], [8.141, 8.156, 9.139], [9.423, 2.066, 11.858], [1.46, 8.304, 14.632], [1.211, 2.872, 15.497], [2.154, 4.484, 11.969], [6.019, 4.172, 6.521], [0.948, 5.666, 8.471], [7.829, 9.564, 9.882], [6.485, 10.354, 9.417], [9.992, 1.498, 7.62], [1.28, 8.483, 11.975], [1.41, 1.772, 5.722], [4.392, 3.449, 9.94], [2.364, 9.515, 6.247], [7.235, 5.285, 6.376], [6.524, 8.22, 15.443], [0.703, 1.341, 10.072], [0.527, 7.638, 9.801], [6.701, 5.028, 11.548], [8.386, 2.712, 13.064], [4.112, 3.984, 8.438], [5.928, 7.349, 8.385], [10.37, 1.303, 6.038], [7.821, 1.246, 13.478], [1.159, 3.127, 12.04], [1.483, 3.366, 7.73], [7.399, 5.968, 10.383], [4.496, 9.94, 11.037], [6.342, 6.087, 12.683], [3.094, 3.99, 10.753], [8.346, 4.826, 5.259], [6.821, 4.515, 18.147], [3.37, 5.49, 21.93], [10.369, 0.239, 21.927], [8.638, 9.436, 19.941], [6.868, 8.017, 21.74], [3.579, 1.73, 17.86], [4.111, 1.142, 13.002], [3.372, 8.356, 19.665], [5.143, 6.858, 20.069], [1.664, 1.711, 20.018], [6.762, 7.074, 18.041], [10.37, 4.016, 23.316], [3.66, 9.662, 18.054], [8.618, 2.722, 23.688], [3.357, 4.479, 17.797], [1.619, 1.353, 22.21], [6.86, 1.724, 18.253], [5.118, 7.975, 23.696], [3.37, 4.015, 23.313], [8.625, 1.041, 16.274], [5.121, 1.352, 22.21], [5.222, 0.464, 16.279], [3.495, 7.014, 18.1], [3.894, 2.638, 15.33], [3.368, 2.764, 21.727], [8.55, 5.577, 18.359], [5.014, 1.636, 20.08], [1.623, 5.162, 23.747], [3.369, 0.237, 21.924], [8.619, 6.608, 22.227], [1.618, 2.722, 23.681], [8.291, 6.367, 16.262], [10.358, 2.952, 19.574], [8.62, 10.419, 23.744], [10.37, 5.492, 21.935], [6.921, 8.329, 19.683], [10.368, 9.272, 23.323], [5.295, 0.348, 18.513], [4.982, 4.119, 19.805], [5.119, 2.721, 23.682], [10.362, 2.767, 21.729], [9.848, 2.708, 16.146], [5.12, 5.161, 23.746], [1.746, 5.884, 18.25], [10.36, 8.019, 21.741], [8.617, 7.976, 23.702], [1.676, 6.934, 20.054], [6.868, 2.765, 21.728], [9.78, 4.082, 17.601], [8.619, 1.355, 22.213], [6.844, 3.108, 19.657], [5.122, 6.604, 22.224], [6.871, 4.014, 23.315], [5.201, 9.416, 19.987], [6.934, 9.694, 18.043], [8.701, 1.624, 20.038], [8.592, 0.413, 18.331], [3.369, 9.27, 23.319], [6.871, 5.49, 21.932], [1.62, 10.417, 23.741], [10.343, 8.302, 19.616], [5.118, 10.417, 23.742], [1.617, 7.976, 23.694], [8.621, 5.163, 23.748], [5.068, 5.612, 18.38], [3.269, 2.995, 19.534], [6.87, 9.27, 23.322], [1.49, 4.211, 19.45], [1.62, 6.605, 22.224], [6.87, 0.237, 21.927], [3.367, 8.015, 21.739], [8.526, 6.868, 20.032], [10.43, 1.623, 17.996], [9.966, 9.455, 17.823], [5.975, 9.617, 13.301], [1.55, 0.073, 17.997], [10.376, 7.785, 16.09], [10.304, 6.751, 18.207], [5.378, 5.997, 16.282], [2.762, 4.444, 15.574], [1.422, 5.915, 16.262], [2.636, 0.365, 15.8], [9.123, 3.303, 14.361], [1.558, 9.428, 19.786], [9.389, 10.378, 12.698], [9.514, 7.204, 12.123], [8.671, 4.163, 19.876], [1.601, 8.526, 17.167], [7.085, 10.368, 15.13], [7.504, 7.83, 12.998], [2.353, 1.907, 13.792], [3.327, 8.619, 16.035]]}, "structure_after_r2SCAN": {"cell_angstrom": [10.5, 10.5, 29.0], "elements": "O Si Si Si O O O Si O O O Si Si O Si O Si Si Si O Si O O Si O O O Si Si O O O O O Si O O Si O O Si O O O O Si O O Si O O O O Si O Si O O O Si Si O O Si O O O O O O O O O O O O O O O Hf O O O Hf O O O Hf O O Hf O Hf O O O O Hf O O O Hf O O Hf O O Hf Hf Hf O O O Hf O Hf O O O O O Hf Hf Hf Hf O O O Hf Hf O O Hf O O O Hf Hf Hf O Hf O O O O O O Lu Ho O O Lu O O O O Lu O O O Lu Lu Lu Ho", "tags": "00111100000110111001000110100110001110100111110011010100111110001101111012212111111212121221211121122221122121122121221212122111122212221121222111111111111111111111", "positions_angstrom": [[3.377, 3.662, 5.929], [4.443, 4.417, 6.913], [7.311, 6.761, 8.979], [3.936, 1.398, 15.973], [5.415, 4.224, 10.76], [1.4, 5.99, 11.63], [4.053, 10.207, 8.378], [3.452, 9.07, 7.375], [10.32, 10.194, 5.743], [0.429, 7.787, 7.026], [9.6, 4.135, 7.241], [4.509, 10.142, 12.56], [4.93, 0.234, 9.635], [0.727, 4.237, 5.286], [6.83, 6.853, 15.974], [1.03, 0.377, 13.181], [1.662, 9.37, 13.26], [1.226, 7.245, 8.375], [0.24, 4.218, 8.359], [2.965, 4.411, 13.214], [5.361, 7.169, 6.858], [0.87, 9.965, 8.198], [9.397, 2.346, 5.252], [0.31, 7.23, 11.369], [10.2, 3.768, 9.807], [4.699, 8.564, 6.471], [8.862, 9.136, 14.155], [9.644, 3.925, 5.654], [10.428, 0.563, 8.873], [3.273, 9.15, 13.152], [9.132, 0.009, 9.632], [4.219, 6.012, 6.79], [7.773, 5.666, 7.885], [6.551, 6.678, 5.866], [0.129, 2.643, 10.874], [4.649, 1.836, 9.837], [7.53, 3.782, 12.06], [0.819, 9.331, 6.698], [7.874, 9.295, 11.42], [2.749, 7.837, 8.213], [1.814, 3.294, 6.132], [8.156, 8.148, 9.086], [9.397, 2.053, 11.736], [1.351, 8.633, 14.655], [1.325, 2.994, 15.301], [2.136, 4.577, 11.867], [6.019, 4.172, 6.521], [0.948, 5.666, 8.471], [7.824, 9.552, 9.835], [6.513, 10.378, 9.344], [9.992, 1.498, 7.62], [0.774, 8.677, 12.08], [1.41, 1.772, 5.722], [4.302, 3.43, 9.929], [2.364, 9.515, 6.247], [7.235, 5.285, 6.376], [6.551, 8.136, 15.086], [0.731, 1.386, 10.037], [0.548, 7.681, 9.801], [6.589, 5.013, 11.544], [8.34, 2.692, 12.909], [4.112, 3.984, 8.438], [5.928, 7.349, 8.385], [10.37, 1.303, 6.038], [7.776, 1.225, 13.308], [1.057, 3.29, 12.038], [1.483, 3.366, 7.73], [7.232, 6.01, 10.392], [4.502, 9.892, 10.936], [6.259, 6.004, 12.752], [2.912, 3.93, 10.603], [8.346, 4.826, 5.259], [6.963, 4.542, 17.807], [3.55, 5.602, 21.557], [10.548, 0.351, 21.554], [8.855, 9.498, 19.505], [7.048, 8.129, 21.366], [3.696, 1.804, 17.579], [4.021, 1.124, 12.858], [3.498, 8.461, 19.313], [5.377, 6.943, 19.756], [1.841, 1.817, 19.631], [6.851, 7.098, 17.645], [10.55, 4.128, 22.942], [3.746, 9.743, 17.727], [8.798, 2.834, 23.314], [3.605, 4.567, 17.516], [1.799, 1.465, 21.836], [7.01, 1.768, 17.892], [5.298, 8.087, 23.322], [3.55, 4.126, 22.939], [8.778, 1.055, 15.956], [5.301, 1.464, 21.836], [5.31, 0.547, 16.002], [3.806, 7.113, 17.785], [4.064, 2.695, 15.071], [3.548, 2.875, 21.353], [8.697, 5.615, 18.015], [5.209, 1.725, 19.715], [1.803, 5.274, 23.373], [3.549, 0.348, 21.551], [8.799, 6.72, 21.854], [1.798, 2.834, 23.307], [8.397, 6.397, 15.862], [10.52, 3.103, 19.222], [8.799, 10.531, 23.37], [10.55, 5.604, 21.561], [7.122, 8.406, 19.297], [10.548, 9.384, 22.949], [5.436, 0.407, 18.165], [5.166, 4.207, 19.559], [5.299, 2.833, 23.308], [10.542, 2.879, 21.355], [10.012, 2.776, 15.851], [5.3, 5.273, 23.372], [1.954, 6.058, 17.742], [10.54, 8.131, 21.368], [8.796, 8.088, 23.328], [1.856, 7.001, 19.647], [7.048, 2.877, 21.354], [9.915, 4.151, 17.273], [8.798, 1.467, 21.839], [7.014, 3.143, 19.306], [5.301, 6.716, 21.85], [7.05, 4.126, 22.942], [5.382, 9.478, 19.606], [7.095, 9.746, 17.62], [8.834, 1.745, 19.682], [8.733, 0.52, 17.983], [3.549, 9.382, 22.946], [7.051, 5.602, 21.558], [1.8, 10.529, 23.367], [10.625, 8.354, 19.146], [5.298, 10.529, 23.368], [1.796, 8.088, 23.32], [8.801, 5.275, 23.374], [5.27, 5.66, 18.174], [3.42, 3.139, 19.181], [7.049, 9.382, 22.948], [1.639, 4.335, 19.013], [1.799, 6.717, 21.85], [7.05, 0.349, 21.554], [3.547, 8.127, 21.365], [8.704, 6.957, 19.621], [10.554, 1.715, 17.697], [10.132, 9.582, 17.394], [5.884, 9.619, 13.2], [1.748, 0.32, 17.816], [10.166, 8.103, 15.832], [10.418, 6.715, 17.698], [5.506, 5.849, 15.893], [3.76, 4.774, 15.234], [2.383, 6.295, 15.748], [2.655, 0.468, 15.607], [9.121, 3.344, 14.136], [1.711, 9.579, 19.56], [9.42, 10.372, 12.51], [9.375, 6.965, 12.002], [8.827, 4.272, 19.553], [1.633, 8.296, 17.348], [7.109, 10.388, 14.958], [7.442, 7.781, 12.938], [2.358, 2.117, 13.669], [3.162, 8.404, 15.903]]}, "notes_on_the_results": {"known_limit": "Where our DFT code holds a lanthanide's 4f shell in the core, it uses pslibrary's PAW files with an added f projector. That projector was set by agreement with VASP, so a repeat in VASP isn't wholly independent. "}, "run_times": ["melt and quench of 2 cells with the learned potential PET-MAD, 64 runs (164 atoms): 2,231 to 6,120 s each on 4 vCPUs (AMD EPYC, Intel Xeon).", "r²SCAN relaxation in our DFT code, 128 runs (164 atoms): 119 to 1,340 s each on 16 vCPUs (AMD EPYC, Intel Xeon).", "HSE06 single point in our DFT code, 4 runs (164 atoms): 562 to 1,025 s each on 16 vCPUs (AMD EPYC, Intel Xeon)."]}